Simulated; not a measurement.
{"what": "the N 1s XPS line at a defect", "defect": "a vacancy of Ti", "place": "2.3 Å inside the electrode from interface 1", "stack": "orthorhombic Hf₀.₅Zr₀.₅O₂ between TiN(111) electrodes with 5.6 more O per nm²", "series": ["XPS lines: A vacancy of Ti, in a stack of orthorhombic Hf₀.₅Zr₀.₅O₂ between TiN(111) electrodes with 5.6 more O per nm², by its depth"], "model": "The clean cell has 374 atoms and an area of 160 Å², with sides of 15.2 and 10.5 Å. It repeats the electrode and the oxide with no vacuum, so it's a shorted capacitor with two interfaces, whose outer planes of metal are 18.1 Å apart. The electrode is 7 atomic planes of rock-salt TiN(111), ending in Ti. It's strained by +1.6% and +1.3% in the plane, to fit the oxide, which has r²SCAN's lattice. The oxide has 9 O atoms beyond its formula for each interface. Its interior is polarised across the layers, from interface 2 towards interface 1, and its planes of Hf and Zr alternate. From interface 1 to 2, its planes of 12 cations have 20, 24, 25, 24, 24, 24 and 21 O atoms before, between and after them. The oxide's first layer at interface 1 is polarised the other way, which makes a head-to-head wall about 5 Å in, with an extra O atom. The learned potential PET-MAD annealed its faces from 2200 K, with springs that kept the electrode whole and the layers from mixing. r²SCAN took the lowest of 3 such stacks, tried 14 local disturbances on it (none of the last round lowered it by over 0.06 eV), and relaxed its atoms and period. It is one model, and a real interface has many structures. The Zr atoms at the head-to-head wall can trap electrons, which then count in the charge state of a defect beside them.", "method": "XPS binding energies by ΔSCF in VASP 6.6.1, with plane waves to 420 eV and PAW potentials, in the meta-GGA r²SCAN, the meta-GGA LAK and the GGA PBEsol, each self-consistent. A binding energy is the total energy with one core electron taken from one atom, less the ground state's, with the atoms held. The valence electrons relax about the hole. The hole is spherical and has no spin, and the other core electrons are frozen, so there are no multiplets, spin–orbit splittings, satellites or widths. The structures were relaxed beforehand in our DFT code's r²SCAN. The runs have the one k-point (¼, ¼, 0), 0.2 eV of Gaussian smearing and no spin. The electron goes to the Fermi level, so the cell stays neutral. The hole's periodic images are removed by this study's own model of a Gaussian charge between grounded plates, with the oxide's calculated optical permittivity. The metal's electrons screen the hole, partly on its own atom, whose gain is counted in the bands within about 1 eV of the Fermi level. Holes are made only in the metal and within about 5.5 Å of it, since in so small a cell a further one and its images can pull the oxide's conduction band down to the Fermi level. The defect has the lowest form that a search found near its site, from starts that were built by rule or proposed by learned potentials. It's named as it was built, and its bonds show what it became. Only a few of the added and near atoms have a hole. Most near ones were picked for a bond to an added atom or for the largest change of their potential in our DFT code, so they aren't typical. The Fermi level sets its charge. Its own images are removed by that model too, with the static permittivity and a charge that is fitted to the far atoms' levels. The PAW files are Hf_sv_GW, N, O, Ti_sv and Zr_sv. Where mixing didn't settle, a run went on by direct minimisation, and any error from FEXCP is that first try's.", "known_errors": "Against measurements, this study's HSE06 values (r²SCAN's at metals) were off on average by 0.32 eV (28.4%) in 55 shifts of atoms at interfaces or defects (with the right sign in 50 of the 51 of 0.3 eV or more), 0.33 eV (12.1%) in 16 shifts between layers (with the right sign in 16 of the 16 of 0.3 eV or more) and 0.42 eV (42% of a typical shift of 1 eV) in 38 lines counted from another element's or from a metal's Fermi level. Our marks are 25% with nine right signs in ten for each of the first two groups, and 0.5 eV for the third. By those, the first misses. Without GeO₂'s values, whose miss led us to change Ge's PAW file, the first group was 0.29 eV (26.6%) off, and the first misses. 49 more measured values have no calculated one. A measured peak's assignment to a bonding is itself often inferred, and some were measured on another shell, as Ga's and Ge's 3d. As a test of the frozen core, HSE06's shifts between gas molecules were set against all-electron ΔSCF in PySCF: N 1s was, on average over 5 shifts, 0.07 eV (2%) off. The oxide's binding energies include this model's interface dipole, and are probably too high: against 18 measurements, such stacks' barriers for electrons in our DFT code's HSE06 were 0.8 eV off on average (25%) with oxidised interfaces and 1.3 eV (42%) with stoichiometric ones, mostly too low. In r²SCAN, in two stacks on Ru, a 4 × 4 mesh of k-points lowered the metal's line by 0.12 to 0.13 eV, which can be most of a metal atom's shift, and six of the oxide's by up to 0.06 eV (6% of a shift of 1 eV). In four stacks, twice the area moved eight of the oxide's lines by −0.07 to +0.12 eV. It raised most those whose hole draws part of an electron into the oxide, as happens where the barrier is low. ", "notes": ["The oxide's first layer at interface 1 is polarised the other way, which makes a head-to-head wall about 5 Å in, with an extra O atom. The Zr atoms at the head-to-head wall can trap electrons, which then count in the charge state of a defect beside them."], "conventions": "A shift is positive where the binding energy is higher, and counts from a layer's mean line in the clean stack: N 1s from that of the electrode. A mean line is that of the layer's regular inner atoms, with their mean initial state and the mean screening of up to three of them. In the oxide they are those 3 to 5.5 Å from the metal, which screens them more than it would a thick film, and so unevenly that this zero is uncertain by a few tenths of an eV. A shift's initial-state part is that of the core's Kohn–Sham level in the ground state, and its final-state part is the rest, which comes from how the hole is screened. Each binding energy is calculated as a difference from the same line in a gas, and put on an absolute scale by the measured N 1s at 405.56 eV in NH₃ (as given in Huang, J. Chem. Theory Comput., 20, 7990, 2024). A shift uses no measured value. Bader charges are our DFT code's, in r²SCAN, without the hole. Atoms keep their numbers in the clean stack. A depth counts from the plane that divides two layers, which an interface's own atoms can lie on either side of. Added atoms follow the last. A change is an atom's binding energy with the defect, less its own in the clean stack. Places in Å count from the defect's centre, with z across the layers.", "mean_lines_of_the_clean_stack": [{"line": "N 1s", "layer": "electrode", "inner_atoms": 20, "of_which_a_hole_counts_in_the_mean": 1, "shift_eV": "the zero", "N 1s binding energy from the Fermi level, eV": {"r²SCAN": 396.98, "LAK": 396.9, "PBEsol": 397.24}, "standard_deviation_of_their_initial_state_shifts_in_PBEsol_eV": 0.02}], "the_same_atoms_in_the_clean_stack": [{"atom": "N120", "place": "1.1 Å into the electrode from the electrode's outer plane at interface 1", "bonds_angstrom": {"Ti140": 2.049, "Ti121": 2.075, "Ti137": 2.083, "Ti99": 2.101, "Ti98": 2.114, "Ti82": 2.124}, "bader_charge": -1.9, "N 1s shift, eV": {"r²SCAN": 0.69, "LAK": 0.7, "PBEsol": 0.63}, "parts_of_PBEsol's_shift_eV": {"initial_state": 0.48, "final_state": 0.15}, "N 1s binding energy from the Fermi level, eV": {"r²SCAN": 397.67, "LAK": 397.6, "PBEsol": 397.87}}, {"atom": "N116", "place": "1.1 Å into the electrode from the electrode's outer plane at interface 1", "bonds_angstrom": {"Ti137": 2.023, "Ti136": 2.045, "Ti133": 2.07, "Ti95": 2.073, "Ti94": 2.097, "Ti98": 2.125}, "bader_charge": -1.89, "N 1s shift, eV": {"r²SCAN": 0.74, "LAK": 0.75, "PBEsol": 0.68}, "parts_of_PBEsol's_shift_eV": {"initial_state": 0.5, "final_state": 0.18}, "N 1s binding energy from the Fermi level, eV": {"r²SCAN": 397.71, "LAK": 397.64, "PBEsol": 397.92}}], "with_the_defect": [{"place": "2.3 Å into the electrode from the electrode's outer plane at interface 1", "atoms_with_a_hole": [{"atom": "N120", "which": "2.2 Å from the defect's centre", "place": "1.0 Å into the electrode from the electrode's outer plane at interface 1", "bonds_angstrom": {"Ti140": 1.98, "Ti137": 2.038, "Ti99": 2.076, "Ti121": 2.1, "Ti82": 2.118}, "bader_charge": -1.74, "N 1s shift, eV": {"r²SCAN": 0.06, "LAK": 0.06, "PBEsol": 0.02}, "parts_of_PBEsol's_shift_eV": {"initial_state": -0.07, "final_state": 0.09}, "N 1s binding energy from the Fermi level, eV": {"r²SCAN": 397.04, "LAK": 396.96, "PBEsol": 397.25}, "change_eV": {"r²SCAN": -0.63, "LAK": -0.64, "PBEsol": -0.62}, "parts_of_PBEsol's_change_eV": {"initial_state": -0.56, "final_state": -0.06}}, {"atom": "N116", "which": "2.2 Å from the defect's centre", "place": "1.1 Å into the electrode from the electrode's outer plane at interface 1", "bonds_angstrom": {"Ti137": 1.956, "Ti136": 2.004, "Ti94": 2.062, "Ti95": 2.071, "Ti133": 2.112}, "bader_charge": -1.72, "N 1s shift, eV": {"r²SCAN": 0.12, "LAK": 0.11, "PBEsol": 0.07}, "parts_of_PBEsol's_shift_eV": {"initial_state": -0.06, "final_state": 0.13}, "N 1s binding energy from the Fermi level, eV": {"r²SCAN": 397.09, "LAK": 397.01, "PBEsol": 397.31}, "change_eV": {"r²SCAN": -0.62, "LAK": -0.64, "PBEsol": -0.61}, "parts_of_PBEsol's_change_eV": {"initial_state": -0.56, "final_state": -0.05}}], "near_atoms_angstrom": {"N120": [1.54, 0.92, 1.28], "N80": [1.56, -0.92, -1.27], "N119": [0.0, -1.82, 1.25], "N116": [-1.6, 0.9, 1.24], "N77": [-0.01, 1.82, -1.26], "N76": [-1.59, -0.94, -1.25], "Ti140": [1.42, -0.81, 2.24], "Ti136": [-1.43, -0.83, 2.23], "Ti137": [-0.1, 1.68, 2.22], "Ti60": [1.46, 0.86, -2.39], "Ti56": [-1.5, 0.81, -2.38], "Ti82": [2.94, -0.03, 0.0], "Ti59": [0.01, -1.7, -2.4], "Ti99": [1.46, 2.58, 0.03], "Ti95": [-1.5, 2.57, 0.01], "Ti94": [-2.99, -0.04, 0.04], "Ti100": [1.49, -2.59, 0.01]}, "PBEsol's initial-state changes of the near atoms' lines, with no hole, eV": {"N120 1s": -0.56, "N80 1s": -0.43, "N119 1s": -0.52, "N116 1s": -0.56, "N77 1s": -0.42, "N76 1s": -0.44, "Ti140 2p": 0.05, "Ti136 2p": 0.07, "Ti137 2p": 0.01, "Ti60 2p": 0.08, "Ti56 2p": 0.12, "Ti82 2p": 0.04, "Ti59 2p": 0.08, "Ti99 2p": 0.05, "Ti95 2p": 0.03, "Ti94 2p": 0.03, "Ti100 2p": 0.07}}], "agreement_of_the_functionals_on_the_changes": {"margin": 0.1, "all methods": {"on_each_atom's_sign": {"agree": 2, "disagree": 0}, "on_each_pair's_order": {"agree": 0, "disagree": 0, "too_close_to_tell": 1}}, "LAK against r²SCAN": {"on_each_atom's_sign": {"agree": 2, "disagree": 0}, "on_each_pair's_order": {"agree": 0, "disagree": 0, "too_close_to_tell": 1}, "mean_difference": -0.015, "mean_absolute_difference_as_percent_of_the_mean_size": 2.4, "mean_absolute_difference_in_changes_between_atoms_as_percent_of_their_mean_size": null}, "PBEsol against r²SCAN": {"on_each_atom's_sign": {"agree": 2, "disagree": 0}, "on_each_pair's_order": {"agree": 0, "disagree": 0, "too_close_to_tell": 1}, "mean_difference": 0.01, "mean_absolute_difference_as_percent_of_the_mean_size": 1.6, "mean_absolute_difference_in_changes_between_atoms_as_percent_of_their_mean_size": null}}, "median minutes for one hole on 32 CPUs, with each functional starting from the last one's orbitals": {"PBEsol": 29.4, "r²SCAN": 24.3, "LAK": 21.6}, "run_times": ["single points of the ground state in VASP, in PBEsol, then r²SCAN, then LAK, 2 runs (373 to 374 atoms): 4,095 to 4,543 s each on 32 vCPUs (AMD EPYC).", "single points with a core hole in VASP, in PBEsol, then r²SCAN, then LAK, 5 runs (373 to 374 atoms): 2,450 to 7,463 s each on 32 vCPUs (AMD EPYC, Intel Xeon)."]}